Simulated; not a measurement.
{"molecule": "Zr(OMe)2", "what": "How dimethoxozirconium ionises, takes up an electron and breaks into ions, in the gas", "formula": "C2H6O2Zr", "ligands": {"OMe": "methoxo"}, "about": "Each species is calculated as one molecule in vacuum, in its lowest form found. Molecules are chosen to fill series, and some have never been made.", "series": ["The ions of M(OMe)2, in the gas", "The ions of Zr(OMe)X, in the gas", "The ions of ZrX2, in the gas", "The ions of Zr(MeCp)₂₋ₙ(OMe)ₙ, in the gas", "The ions of ZrMe₂₋ₙ(OMe)ₙ, in the gas", "The ions of ZrClₙ(OMe)2, in the gas", "The ions of ZrCl₂₋ₙ(OMe)ₙ, in the gas", "The ions of Zr(OMe)ₙ, in the gas", "Ions by the loss of OMe from M(OMe)2, in the gas", "Ions by the loss of OMe from Zr(OMe)X, in the gas", "Ions by the loss of X from Zr(OMe)X, in the gas", "Ions by the loss of X from ZrX2, in the gas", "Ions by the loss of OMe from ZrClₙ(OMe)2, in the gas", "Ions by the loss of OMe from Zr(OMe)ₙ, in the gas"], "method": {"program": "PySCF 2.15.1, with density fitting. Our own code converges most of its orbitals, by direct minimisation, moves the atoms, and does some of its sums in a faster order.", "structures": "Relaxed in ωB97X-D3(BJ) and def2-TZVP (def2-SVP on C and H past 12 atoms), with core potentials beyond Kr, and with diffuse s and p functions for an anion. Differences of its forces gave the harmonic vibrations. Hirshfeld's charges and spins rest on spherical, spin-restricted Hartree–Fock atoms in their ground configurations, with fractional fillings.", "search": "A neutral's shapes, conformers and spins were searched with the learned potential OrbMol-v2, and then with DFT. Each ion was relaxed in its likely spins, first in def2-SVP, from the neutral's structure, from forms that the potential proposed and, with up to 8 atoms, from stretched and bent ones. It's the lowest form that any start reached, even if its bonds changed. Other isomers weren't searched for, and may lie lower.", "energies": "Differences of single points on those structures, with all electrons and scalar relativity (X2C), in x2c-TZVPPall with diffuse s, p and d functions (on H, x2c-TZVPall with a diffuse s). Each electronic state is the lowest found in ωB97X-D3(BJ), and the other methods start from it. Open shells are unrestricted, and so is a singlet where that was found to lower it. The main method is ωB97M-V, whose VV10 term is added after convergence, and B2GP-PLYP is a double hybrid. Each species has the spin that is lowest in ωB97M-V, unless all three other functionals put another lower. PBE0, and r²SCAN more so, tend to spread a hole or an extra electron too widely, which makes such ions too stable. An anion counts only if it holds its electron, in ωB97M-V and at its own structure, since the energy of one that doesn't depends on the basis.", "CCSD(T)": "On BHandHLYP's determinant of the same state, in x2c-QZVPPall with diffuse s to f functions (on H, x2c-TZVPPall with diffuse s and p). The empty orbitals are cut to the natural ones with fillings over about 10⁻⁴, and MP2 adds the rest. The valence is correlated, with the outer core of groups 1 to 12 and the filled d shell of groups 13 and 14. It isn't extrapolated to a complete basis.", "shared_terms": "Every method's value includes the same spin–orbit shift, from two-component X2C with Boettger's screening, in a split-valence basis, with 30% exact and 70% non-collinear Slater exchange, whose spin part is scaled where a transition metal's spin would otherwise change. In tests that scaling itself lowered a state by up to 0.14 eV (2% of an ionisation energy), and which states had it isn't recorded. The shift can also miss much of a degenerate level's lowering, which matters most in small radicals of heavy metals. Adiabatic values and thresholds are for 0 K, with the same unscaled zero-point energies. Vertical ones have none. An affinity is positive where the anion lies below the neutral.", "neutrals_whose_search_was_refined_in_PBE0-D3(BJ)_in_dft": ["OCH3"]}, "checks_against_measurements": ["On 24 measured vertical ionisation energies of transition metals' compounds (d⁰ and d¹⁰ halides and oxides, metallocenes and two carbonyls), ωB97M-V is off by a mean of 0.22 eV (2.3%), which passes the limit of 5% that was set beforehand, as do its trends. It had no case like this one, so this counts as unchecked.", "On 23 measured adiabatic ionisation energies of transition metals' compounds (small oxides, carbonyls, Cp compounds and three monofluorides), ωB97M-V is off by a mean of 0.22 eV (2.9%), which passes the limit of 5% that was set beforehand, as do its trends. It had no case like this one, so this counts as unchecked.", "On 36 measured adiabatic electron affinities of transition metals' compounds (mostly oxides and carbonyls, with only two halides), ωB97M-V is off by a mean of 0.20 eV (9.8%), which passes the limit of 12% that was set beforehand, as do its trends. It had no case like this one, so this counts as unchecked.", "On 14 measured vertical detachment energies (two thirds of them of metal halides' closed-shell anions), ωB97M-V is off by a mean of 0.13 eV (2.7%), but that is too few to judge. It gave no value for 1 more. Its mean signed error is -2.0%, and its largest is 0.22 eV. Its differences between related molecules are 17% off, and 5 of the 5 that are clearly not zero have the right sign. The other methods' mean errors are PBE0-D3(BJ) 11.1% on 14, r²SCAN-D4 15.0% on 14, B2GP-PLYP-D3(BJ) 5.4% on 14, CCSD(T) 1.2% on 14.", "On 16 measured thresholds of dissociative ionisation (of halomethanes, three hydrides and three carbonyls), ωB97M-V is off by a mean of 0.25 eV (2.1%), which passes the limit of 3% that was set beforehand, as do its trends. It had no case like this one, so this counts as unchecked.", "Vertical affinities and the other thresholds have no check of their own."], "check_of_the_search": "120 of these molecules, of up to 25 atoms, were drawn at random and calculated again from other starts, with twice the search. Of 63 main-group ones, 59 kept their ionisation energies and adiabatic affinity within 0.05 eV (about 0.5% of an ionisation energy), and in 1 a value changed by over 0.2 eV or only one search found the ion. Of 57 with a transition metal, 54 kept their ionisation energies and adiabatic affinity within 0.05 eV (about 0.5% of an ionisation energy), and in none a value changed by over 0.2 eV or only one search found the ion.", "check_in_a_second_code": "Psi4 1.11 repeated ωB97M-V's single points for 56 small molecules drawn at random, from its own first guess and with no search for the electronic state. Of 99 adiabatic ionisation energies and affinities, 88 agree within 0.02 eV (about 0.2% of an ionisation energy, or 1% of an affinity), and 9 differ by over 0.1 eV. In 8 of those Psi4's total energies are the higher, as they would be if it stopped in a higher state. The median difference is 0.3 meV. ", "doubts": ["Some of these results are doubtful; see the notes after them."], "ionisation": {"vertical_ionisation_energy": {"eV": {"ωB97M-V": 5.98, "PBE0-D3(BJ)": 5.9, "r²SCAN-D4": 5.86, "B2GP-PLYP-D3(BJ)": 5.9, "CCSD(T)": 6.04}, "agreement": "They agree on its sign, and span 0.18 eV (3% of ωB97M-V's).", "of_which_eV": {"spin–orbit": 0.02}}, "adiabatic_ionisation_energy": {"eV": {"ωB97M-V": 5.78, "PBE0-D3(BJ)": 5.68, "r²SCAN-D4": 5.64, "B2GP-PLYP-D3(BJ)": 5.66, "CCSD(T)": 5.81}, "agreement": "They agree on its sign, and span 0.17 eV (3% of ωB97M-V's).", "of_which_eV": {"zero-point": 0.03, "spin–orbit": 0.02}}, "the_ion's_relaxation_from_the_neutral's_structure_in_ωB97M-V_eV": -0.23, "the_orbital_that_is_emptied_in_ωB97M-V": {"percent_on": {"Zr 5s": 55, "Zr 4d": 38, "beyond the free atoms' filled and partly filled shells": 5}, "rms_radius_Å": 1.8, "note": "One of the two states is a broken-symmetry singlet, which can make this orbital too local.", "without_that_electron_it_is_a": "doublet"}}, "attachment": {"vertical_electron_affinity": {"eV": {"ωB97M-V": 0.31, "PBE0-D3(BJ)": 0.34, "r²SCAN-D4": 0.31, "B2GP-PLYP-D3(BJ)": 0.31, "CCSD(T)": 0.41}, "agreement": "They agree on its sign, and span 0.10 eV (32% of ωB97M-V's).", "of_which_eV": {"spin–orbit": -0.02}}, "adiabatic_electron_affinity": {"eV": {"ωB97M-V": 0.63, "PBE0-D3(BJ)": 0.57, "r²SCAN-D4": 0.54, "B2GP-PLYP-D3(BJ)": 0.65, "CCSD(T)": 0.69}, "agreement": "They agree on its sign, and span 0.15 eV (24% of ωB97M-V's).", "of_which_eV": {"zero-point": 0.05, "spin–orbit": -0.02}}, "anion's_vertical_detachment_energy": {"eV": {"ωB97M-V": 0.77, "PBE0-D3(BJ)": 0.56, "r²SCAN-D4": 0.51, "B2GP-PLYP-D3(BJ)": 0.67, "CCSD(T)": 0.8}, "agreement": "They agree on its sign, and span 0.29 eV (38% of ωB97M-V's).", "of_which_eV": {"spin–orbit": 0.0}}, "the_ion's_relaxation_from_the_neutral's_structure_in_ωB97M-V_eV": -0.28, "the_extra_electron's_orbital_in_the_relaxed_anion_in_ωB97M-V": {"percent_on": {"Zr 5s": 68, "Zr 4d": 23, "beyond the free atoms' filled and partly filled shells": 7}, "rms_radius_Å": 2.7, "without_that_electron_it_is_a": "triplet"}}, "breaking": {"a_threshold_is": "The least energy that an electron has to bring, for two parts at rest in their lowest forms. An ion can appear later than that, since no barrier or rate of breaking is calculated, and attachment happens only at the molecule's resonances, which aren't calculated either. A negative threshold means that the step gives out energy. To break a bond into neutrals or an ion pair, an electron usually has to excite the molecule first, which can take several eV more than the energy given. Only the breaks that are listed were calculated, and another, such as one within a ligand or the loss of H2 or HX, may need less.", "breaks": [{"parts": [{"species": "Zr(OMe)", "name": "methoxozirconium", "spins": {"Zr(OMe)": "doublet", "Zr(OMe)⁺": "triplet", "Zr(OMe)⁻": "triplet"}, "in_ωB97M-V_eV": {"adiabatic ionisation energy": 6.01, "adiabatic electron affinity": 0.33}}, {"species": "OCH3", "name": "methoxy radical", "spins": {"OCH3": "doublet", "OCH3⁺": "singlet", "OCH3⁻": "singlet"}, "in_ωB97M-V_eV": {"adiabatic ionisation energy, to OCH3⁺ (rearranged)": 7.17, "adiabatic electron affinity": 1.46}, "notes": ["OCH3⁺ has 1 stretched or broken C–H bond (1.89 Å) and 1 new O–H contact at a bonding distance (0.98 Å).", "In the search's def2-SVP, the lowest form with the neutral's bonds is a triplet 3.5 eV higher, which may not be a minimum."]}], "thresholds": [{"bond dissociation energy at 0 K": "Zr(OMe)2 → Zr(OMe) + OCH3", "eV": {"ωB97M-V": 4.85, "PBE0-D3(BJ)": 4.88, "r²SCAN-D4": 4.87, "B2GP-PLYP-D3(BJ)": 4.98, "CCSD(T)": 4.92}, "agreement": "They agree on its sign, and span 0.13 eV (3% of ωB97M-V's).", "of_which_eV": {"zero-point": -0.13, "spin–orbit": -0.01}}, {"dissociative ionisation": "e⁻ + Zr(OMe)2 → Zr(OMe)⁺ + OCH3 + 2 e⁻", "eV": {"ωB97M-V": 10.86, "PBE0-D3(BJ)": 10.65, "r²SCAN-D4": 10.63, "B2GP-PLYP-D3(BJ)": 10.87, "CCSD(T)": 11.05}, "agreement": "They agree on its sign, and span 0.42 eV (4% of ωB97M-V's).", "of_which_eV": {"zero-point": -0.12, "spin–orbit": 0.02}, "dissociation_energy_of_Zr(OMe)2⁺_into_these_in_ωB97M-V_eV": 5.09}, {"dissociative ionisation": "e⁻ + Zr(OMe)2 → Zr(OMe) + OCH3⁺ (rearranged) + 2 e⁻", "eV": {"ωB97M-V": 12.02, "PBE0-D3(BJ)": 12.25, "r²SCAN-D4": 12.31, "B2GP-PLYP-D3(BJ)": 12.15, "CCSD(T)": 12.06}, "agreement": "They agree on its sign, and span 0.29 eV (2% of ωB97M-V's).", "of_which_eV": {"zero-point": -0.02, "spin–orbit": -0.01}, "dissociation_energy_of_Zr(OMe)2⁺_into_these_in_ωB97M-V_eV": 6.25}, {"dissociative attachment": "e⁻ + Zr(OMe)2 → Zr(OMe)⁻ + OCH3", "eV": {"ωB97M-V": 4.51, "PBE0-D3(BJ)": 4.35, "r²SCAN-D4": 4.37, "B2GP-PLYP-D3(BJ)": 4.75, "CCSD(T)": 4.59}, "agreement": "They agree on its sign, and span 0.40 eV (9% of ωB97M-V's).", "of_which_eV": {"zero-point": -0.17, "spin–orbit": 0.02}, "dissociation_energy_of_Zr(OMe)2⁻_into_these_in_ωB97M-V_eV": 5.15}, {"dissociative attachment": "e⁻ + Zr(OMe)2 → Zr(OMe) + OCH3⁻", "eV": {"ωB97M-V": 3.39, "PBE0-D3(BJ)": 3.5, "r²SCAN-D4": 3.49, "B2GP-PLYP-D3(BJ)": 3.48, "CCSD(T)": 3.38}, "agreement": "They agree on its sign, and span 0.12 eV (4% of ωB97M-V's).", "of_which_eV": {"zero-point": -0.16, "spin–orbit": -0.01}, "dissociation_energy_of_Zr(OMe)2⁻_into_these_in_ωB97M-V_eV": 4.02}, {"ion pair": "e⁻ + Zr(OMe)2 → Zr(OMe)⁺ + OCH3⁻ + e⁻", "eV": {"ωB97M-V": 9.4, "PBE0-D3(BJ)": 9.28, "r²SCAN-D4": 9.24, "B2GP-PLYP-D3(BJ)": 9.37, "CCSD(T)": 9.51}, "agreement": "They agree on its sign, and span 0.27 eV (3% of ωB97M-V's).", "of_which_eV": {"zero-point": -0.15, "spin–orbit": 0.02}}]}], "notes": ["In ωB97M-V the lowest dissociative ionisation here is e⁻ + Zr(OMe)2 → Zr(OMe)⁺ + OCH3 + 2 e⁻, at 10.86 eV. It's the lowest in the other methods too.", "In ωB97M-V the lowest dissociative attachment here is e⁻ + Zr(OMe)2 → Zr(OMe) + OCH3⁻, at 3.39 eV. It's the lowest in the other methods too."]}, "structures": [{"species": "Zr(OMe)2", "spin": "singlet", "⟨S²⟩_in_ωB97M-V": 0.52, "spins_relaxed": ["singlet", "triplet"], "electronic_energies_of_other_low_spins_over_this_one_eV": {"triplet": {"ωB97M-V": 0.1, "PBE0-D3(BJ)": -0.04, "r²SCAN-D4": -0.05, "B2GP-PLYP-D3(BJ)": 0.01}}, "starts_relaxed": {"by the learned potential": 66, "by DFT": 2}, "in_ωB97X-D3(BJ)": {"parts": [{"part": "Zr", "count": 1, "Hirshfeld_charge_e": 0.41, "Hirshfeld_spin": 0.0}, {"part": "OMe", "count": 2, "distances_Å": {"Zr–O": 1.904}, "Hirshfeld_charge_e": -0.2, "Hirshfeld_spin": 0.0}], "angles_degrees": {"O–Zr–O": [129]}, "zero_point_energy_eV": 2.261, "atoms_Å": "Zr 0.000 0.000 0.000; C 1.564 -2.303 -1.719; O 0.747 -1.490 -0.922; H 2.558 -2.396 -1.271; H 1.123 -3.301 -1.804; H 1.665 -1.877 -2.722; C 1.313 2.992 -0.158; O 0.591 1.809 0.051; H 0.784 3.835 0.297; H 1.427 3.186 -1.230; H 2.306 2.916 0.295"}}, {"species": "Zr(OMe)2⁺", "spin": "doublet", "⟨S²⟩_in_ωB97M-V": 0.75, "starts_relaxed": {"by the learned potential": 22, "by DFT": 2}, "in_ωB97X-D3(BJ)": {"parts": [{"part": "Zr", "count": 1, "Hirshfeld_charge_e": 1.09, "Hirshfeld_spin": 0.98}, {"part": "OMe", "count": 2, "distances_Å": {"Zr–O": 1.845}, "Hirshfeld_charge_e": -0.04, "Hirshfeld_spin": 0.01}], "angles_degrees": {"O–Zr–O": [111]}, "zero_point_energy_eV": 2.289, "atoms_Å": "Zr 0.000 0.000 0.000; C 1.707 -1.903 -2.003; O 0.858 -1.234 -1.071; H 2.383 -2.556 -1.452; H 1.085 -2.490 -2.679; H 2.276 -1.162 -2.565; C 1.440 2.833 -0.678; O 0.695 1.690 -0.260; H 0.869 3.728 -0.430; H 1.601 2.780 -1.755; H 2.395 2.840 -0.154"}}, {"species": "Zr(OMe)2⁻", "spin": "doublet", "⟨S²⟩_in_ωB97M-V": 0.76, "spins_relaxed": ["doublet", "quartet"], "starts_relaxed": {"by the learned potential": 44, "by DFT": 5}, "in_ωB97X-D3(BJ)": {"parts": [{"part": "Zr", "count": 1, "Hirshfeld_charge_e": -0.2, "Hirshfeld_spin": 1.01}, {"part": "OMe", "count": 2, "distances_Å": {"Zr–O": 1.979}, "Hirshfeld_charge_e": -0.4, "Hirshfeld_spin": 0.0}], "angles_degrees": {"O–Zr–O": [178]}, "zero_point_energy_eV": 2.215, "atoms_Å": "Zr 0.000 0.000 0.000; C 0.094 -3.200 -1.010; O 0.072 -1.890 -0.583; H 0.986 -3.729 -0.640; H -0.789 -3.754 -0.655; H 0.104 -3.265 -2.109; C -0.202 3.230 0.892; O -0.107 1.901 0.538; H -1.133 3.433 1.445; H -0.195 3.885 0.007; H 0.637 3.536 1.536"}}], "notes_on_the_results": {"doubts": ["The methods disagree on the spin of Zr(OMe)2: the triplet is lower in PBE0-D3(BJ) and r²SCAN-D4, by up to 0.05 eV. The relaxed Zr(OMe)2 is taken as the singlet in every method.", "In ωB97M-V, Zr(OMe)2 is a mixture of spins (⟨S²⟩ is 0.52, against 0.00 for a pure singlet), and no energy is corrected for that.", "In the reference determinant of B2GP-PLYP-D3(BJ), Zr(OMe) is a mixture of spins (⟨S²⟩ is 0.95, against 0.75 for a pure doublet), which makes B2GP-PLYP-D3(BJ) less sure.", "In the reference determinant of B2GP-PLYP-D3(BJ), Zr(OMe)⁻ is a mixture of spins (⟨S²⟩ is 2.29, against 2.00 for a pure triplet), which makes B2GP-PLYP-D3(BJ) less sure.", "In the reference determinant of B2GP-PLYP-D3(BJ), Zr(OMe)2⁻ at the neutral's structure is a mixture of spins (⟨S²⟩ is 0.93, against 0.75 for a pure doublet), which makes B2GP-PLYP-D3(BJ) less sure."]}, "run_times": ["search over shapes, conformers and spins, with the learned potential OrbMol-v2, 2 runs (6 to 11 atoms): 19 to 46 s each on 4 vCPUs (AMD EPYC).", "ωB97X-D3(BJ) relaxations of a neutral species, with its vibrations, and its single points in four functionals and with spin–orbit coupling, and its ions at that structure, its Hartree–Fock orbitals and its dipole in small fields, in PySCF (11 atoms): 1,101 s on 8 vCPUs (AMD EPYC).", "CCSD(T) in a quadruple-zeta basis, in PySCF, 6 runs (11 atoms): 1,151 to 2,084 s each on 16 vCPUs (AMD EPYC).", "search over the ions' shapes, conformers and spins, with the learned potential OrbMol-v2, 3 runs (5 to 11 atoms): 34 to 40 s each on 4 vCPUs (AMD EPYC, Intel Xeon).", "ωB97X-D3(BJ) relaxations of a cation, with its vibrations, and its single points in four functionals and with spin–orbit coupling, in PySCF (11 atoms): 576 s on 8 vCPUs (Intel Xeon).", "ωB97X-D3(BJ) relaxations of an anion, with its vibrations, and its single points in four functionals and with spin–orbit coupling, in PySCF (11 atoms): 906 s on 8 vCPUs (AMD EPYC).", "ωB97X-D3(BJ) relaxations of a neutral species, with its vibrations, and its single points in four functionals and with spin–orbit coupling, and its ions at that structure, its Hartree–Fock orbitals and its dipole in small fields, in PySCF, 2 runs (5 to 6 atoms): 64 to 907 s each on 4 vCPUs (AMD EPYC).", "CCSD(T) in a quadruple-zeta basis, in PySCF, 3 runs (6 atoms): 226 to 988 s each on 8 vCPUs (AMD EPYC).", "ωB97X-D3(BJ) relaxations of a cation, with its vibrations, and its single points in four functionals and with spin–orbit coupling, in PySCF, 2 runs (5 to 6 atoms): 71 to 284 s each on 4 vCPUs (AMD EPYC).", "ωB97X-D3(BJ) relaxations of an anion, with its vibrations, and its single points in four functionals and with spin–orbit coupling, in PySCF, 2 runs (5 to 6 atoms): 70 to 768 s each on 4 vCPUs (AMD EPYC).", "CCSD(T) in a quadruple-zeta basis, in PySCF, 3 runs (5 atoms): 11 to 30 s each on 4 vCPUs (AMD EPYC).", "a repeat of two charges' ωB97M-V single points, for the orbital between them, in PySCF, 2 runs (11 atoms): 136 to 145 s each on 8 vCPUs (AMD EPYC, Intel Xeon)."]}